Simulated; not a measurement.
{"formula": "Hf4Zr3Ti", "space_group": "Pmm2", "property": "optical response and colour of a metal", "method": {"name": "r²SCAN", "program": "dft", "known_error": "In our tests on 21 metals, its reflectance near 633 nm missed the measured one by 4 percentage points in the median, but by 19 to 28 in copper, TiN and AuAl₂, and in an earlier test by 38 in VN."}, "notes": ["The spectrum is that of independent particles, without local fields or spin–orbit coupling. The free electrons' damping isn't calculated, but taken as 0.1 eV. The transitions between bands are smeared by 0.1 eV, and their lifetimes, which would smooth peaks and dips, are left out.", "A reflectance is a flat surface's at normal incidence, and the colour is that of its mirror reflection in daylight. They and ε are means over polarisations. The film is free-standing and has that mean ε, and the sunlight is AM1.5G. The sphere is far smaller than the wavelength, and a value for a range is a mean over photon energy.", "The lowest plasmon is taken as the first energy at which ε₁ rises through zero with an ε₂ under 2, or under 5 if that zero is sharp. The strongest peak of energy loss can lie far higher."], "values": {"unscreened_plasma_energy_of_free_electrons_eV": 2.88, "least_unscreened_plasma_energy_over_polarisations_eV": 2.68, "polarisation_of_plasmon_and_onset": "along a", "lowest_plasmon_eV": 7.99, "interband_onset_eV": null, "reflectance_percent": {"450 nm": 55, "550 nm": 60, "633 nm": 60, "650 nm": 60}, "permittivity_at_633_nm": {"ε1": -0.95, "ε2": 29}, "interband_ε2": {"0.5 eV": 63, "0.75 eV": 47, "1 eV": 40, "1.25 eV": 33, "1.5 eV": 31, "2 eV": 28, "3 eV": 17, "5 eV": 7.4}, "plasmonic_quality_−ε1/ε2_at_633_nm": 0.03, "colour_CIELAB": {"L*": 81, "a*": -1, "b*": 4, "C*": 4}, "sunlight_absorbed_by_an_opaque_piece_percent": 40, "daylight_through_a_10_nm_film_percent": 17, "width_of_hyperbolic_range_eV": 0.0, "absorption_of_a_small_sphere_in_water_um2_per_um3": {"400 to 700 nm": 13, "700 to 1350 nm": 4.1}, "mean_interband_ε2_from_800_to_2500_nm": 41}, "structure": {"cell": {"a": 3.094, "b": 4.855, "c": 11.67}, "sites": [["Hf", "1a", 0, 0, 0], ["Hf", "1b", 0, 0.5, 0.3549], ["Hf", "1c", 0.5, 0, 0.4922], ["Hf", "1d", 0.5, 0.5, 0.8674], ["Zr", "1a", 0, 0, 0.7443], ["Zr", "1b", 0, 0.5, 0.6126], ["Zr", "1c", 0.5, 0, 0.2371], ["Ti", "1d", 0.5, 0.5, 0.114]], "relaxed_in": "r²SCAN", "starting_structure": "a calculated one from the Alexandria database"}, "ground_state": {"method": "r²SCAN", "program": "dft", "energy_above_hull_meV_per_atom": 50, "magnetic_order": "none"}, "notes_on_the_results": {"notes": ["The free electrons' plasma energy is 2.88 eV (3.1 along a, 2.8 along b and 2.7 along c). The plasmon is given for light polarised along a, where the crystal conducts best. That polarisation's ε₁ first rises through zero at 0.94 eV, but with an ε₂ of 26 that is too damped to count as a plasmon. The lowest zero that is sharp, or has little loss, is the plasmon at 7.99 eV. By axis, the lowest plasmons are: 7.99 eV (a zero at 0.94 eV is too damped) along a, none under 8 eV (a zero at 1.02 eV is too damped) along b and none under 8 eV (a zero at 0.51 eV is too damped) along c.", "For light polarised along a, the ε₂ of the transitions between bands is already over 1 at 0.3 eV, the lowest energy that is looked at, so no onset is given. A clear window, in which it stays under 1 just above the plasmon, is looked for only where the plasmon lies under 5 eV.", "At 633 nm, by axis, ε is 4.0 + 27i along a, −5.7 + 29i along b and −1.2 + 30i along c. Depending on the polarisation, it reflects 56% along a, 63% along b and 61% along c, a contrast of 7 points.", "The absorption of a small sphere of it in water has no strong, clear peak between 0.5 and 5 eV, but rises to 73 μm² per μm³ by 5 eV. The sphere's plasmon needs ε₁ near −3.5 and a small ε₂.", "From 1.44 eV to 2.15 eV, ε₁ is negative for one polarisation and positive for another, and that is the widest of several such stretches. But to count as hyperbolic it has to be larger in size than ε₂ in both, and no such range is 0.05 eV wide. Within that stretch it comes nearest at 1.92 eV, where ε is 4.6 + 27i along a, −5.2 + 30i along b and −0.65 + 31i along c."]}, "run_times": {"this_property": ["r²SCAN single point with independent-particle optics (8 atoms, 336 k-points, 168-point k-mesh for the optics, 167 bands, k·p interpolation between the k-points): 1.9 min on 4 vCPUs (AMD EPYC)."]}}